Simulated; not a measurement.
{"material": "amorphous Si₉₂Mg₈ oxide", "nominal_atomic_percent": {"Mg": 2.74, "O": 65.75, "Si": 31.51}, "how_its_cells_were_made": "The learned potential PET-MAD-S 1.6 cooled 6 melts of about 100 atoms (starting temperature 4200 to 4500 K) at 92 to 99 K/ps, with its pressure corrected to DFT's, to 45% of their starting temperature, and then to 300 K in a few ps. VASP, in r²SCAN+rVV10 without spin, then relaxed each glass's atoms and volume at 0 K. Springs kept the hot anions from pairing. So fast a quench leaves more disorder than a real glass has, and the composition may really crystallise or unmix.", "cell": "Number 1 of 6. One cell's values scatter about the glass's.", "atoms_in_the_cell": {"Mg": 3, "O": 65, "Si": 31}, "structure": {"method": "A learned potential's quench, last relaxed in r²SCAN+rVV10 by our DFT code.", "cubic_cell_side_angstrom": 11.076, "positions_angstrom": {"Mg": [[4.22, 9.37, 3.17], [4.03, 9.91, 0.2], [1.42, 10.28, 1.43]], "O": [[2.83, 8.95, 4.39], [0.57, 5.88, 9.43], [9.13, 6.52, 0.6], [4.58, 8.07, 6.57], [9.8, 2.08, 9.43], [7.22, 1.88, 8.73], [8.08, 1.7, 2.82], [4.8, 10.72, 6.28], [7.4, 8.71, 10.21], [5.87, 1.66, 4.97], [4.77, 5.88, 1.95], [8.3, 9.03, 7.59], [0.7, 10.33, 8.36], [0.86, 5.33, 4.47], [3.82, 3.36, 5.5], [0.49, 7.59, 0.48], [4.39, 5.44, 7.02], [6.85, 7.0, 8.33], [9.81, 7.98, 2.64], [5.37, 3.89, 3.55], [0.35, 7.91, 4.79], [10.97, 3.99, 7.69], [2.28, 6.3, 2.52], [5.04, 2.98, 7.74], [10.88, 5.43, 2.06], [4.97, 0.29, 10.51], [2.74, 6.35, 11.06], [8.45, 3.9, 4.46], [0.63, 9.79, 3.07], [10.17, 4.27, 10.81], [9.12, 9.11, 5.05], [8.03, 1.91, 0.2], [5.75, 10.27, 3.84], [2.48, 3.69, 7.65], [9.24, 6.47, 4.68], [8.58, 10.92, 9.78], [0.87, 1.57, 7.16], [3.88, 8.27, 1.43], [1.77, 8.05, 9.23], [11.07, 6.42, 6.85], [1.12, 2.78, 9.62], [9.16, 5.77, 8.43], [11.01, 2.13, 0.8], [6.93, 4.47, 8.79], [8.66, 4.12, 1.89], [10.44, 2.63, 3.3], [3.41, 10.72, 1.94], [7.5, 5.41, 6.34], [1.59, 3.69, 2.46], [6.9, 5.94, 3.73], [2.13, 10.15, 10.65], [7.38, 10.87, 5.89], [2.4, 6.77, 6.08], [7.57, 10.62, 1.16], [3.25, 9.85, 8.2], [1.03, 10.39, 5.71], [9.83, 11.03, 6.77], [3.46, 2.06, 0.85], [1.51, 1.13, 2.4], [5.83, 1.6, 1.53], [5.79, 9.43, 8.37], [5.39, 2.96, 10.33], [3.72, 1.78, 3.54], [9.63, 9.2, 0.39], [4.49, 6.31, 4.53]], "Si": [[0.57, 2.43, 2.26], [9.8, 7.92, 4.23], [10.72, 5.52, 8.14], [6.14, 3.08, 8.91], [3.15, 1.21, 2.19], [7.62, 5.65, 7.95], [7.37, 1.14, 1.48], [4.56, 9.53, 7.31], [7.11, 8.56, 8.6], [1.17, 5.2, 2.88], [0.94, 6.52, 5.57], [9.66, 5.06, 1.04], [4.76, 2.65, 4.39], [1.1, 2.94, 7.99], [8.87, 3.08, 3.13], [8.65, 10.02, 6.33], [0.35, 0.04, 6.98], [5.95, 0.03, 5.16], [10.81, 2.83, 10.44], [3.94, 3.88, 7.0], [10.05, 7.79, 1.05], [4.0, 6.68, 6.03], [4.91, 1.7, 0.15], [1.35, 9.43, 4.42], [8.01, 5.42, 4.81], [8.36, 1.43, 9.76], [1.95, 9.65, 9.13], [3.45, 6.72, 1.44], [1.4, 6.94, 10.33], [8.25, 9.87, 10.96], [5.36, 5.5, 3.42]]}}, "density": {"method": "The volume that VASP's r²SCAN+rVV10 gave after the learned potential's quench.", "known_error": "It was 4% from the measured density (root mean square) in 45 oxide glasses and dense films.", "g_per_cm3": 2.42}, "thermal_conductivity": {"method": "Calculated by the harmonic theory of Allen and Feldman, in r²SCAN+rVV10 without spin, by our plane-wave PAW DFT code. That relaxed the cell's atoms again at its volume, to 0.003 eV/Å, and found its force constants by perturbation theory, at 500 eV and Γ. They were interpolated to 4×4×4 wavevectors, with the long-ranged forces of the Born charges. A mode's diffusivity sums its couplings to the others by the heat flux, and we gave that sum's delta function a Gaussian's standard deviation of 1.5 meV, which is four spacings of the lower half of the modes. The modes have Bose–Einstein statistics, and the structure is frozen at every temperature. Anharmonicity, the long free paths of sound waves, any electrons' heat and a film's interfaces are left out.", "known_error": "It usually reads low, and it failed its check on films. For about 55 bulk oxide glasses at room temperature, it gave a median 0.8 of the measured value, and 0.65 to 1.1 for eight in ten. About a quarter of those were measured as diffusivities, which we multiplied by our own heat capacities. For 19 oxide and nitride films the median was 0.8 too, but that range was 0.5 to 1.6, and it predicted the changes between one laboratory's films no better than assuming none. In–Zn and In–Ga–Zn oxides read 0.45 to 0.75, and no oxide of Hf or Zr could be checked. Other temperatures are nearly unchecked, and the cold values can be much lower still, as Si₃N₄'s was at 100 K.", "at_300_k_w_per_m_k": 1.01, "along_x_y_and_z_at_300_k_w_per_m_k": [0.951, 1.02, 1.05], "by_temperature_w_per_m_k": {"100 K": 0.485, "150 K": 0.689, "200 K": 0.831, "250 K": 0.933, "300 K": 1.01, "400 K": 1.11, "500 K": 1.18, "600 K": 1.22}}, "dielectric_response": {"method": "Perturbation theory in r²SCAN+rVV10 by our DFT code, on a shifted 2×2×2 mesh, with the ions' part from the harmonic modes at Γ. One soft mode can dominate that part in a cell.", "known_error": "These weren't themselves checked against measurements. In 356 oxide cells both constants were a median 2% above those of a method in VASP, whose static constant erred by about 25% against measured oxides. That one was 1.6 to 1.8 times too high for five of nine films with much La or Zr, and only 0.4 to 0.6 of the four highest measured constants, those of Nb₂O₅, SrTa₂O₆, LaLuO₃ and a bismuth borate.", "electronic_dielectric_constant": 2.28, "static_dielectric_constant": 4.51, "mean_born_charges_e": {"Mg": 1.97, "O": -1.64, "Si": 3.24}}, "run_times": ["r²SCAN+rVV10 relaxation, perturbation theory with a field and Allen–Feldman sums in our DFT code (99 atoms): 367 s on 16 vCPUs (AMD EPYC)."]}